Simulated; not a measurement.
{"series": "Ru(OH)*, on the clean faces of conductors", "what_changes": "the face", "about": "These values are gathered from the members' own records, and the series may have further members that aren't given here. A pair of members is compared in the methods that have both. The methods disagree on it if two put it in opposite orders, each by more than any stated margin, and it's otherwise too close to tell if one is within that margin. Signs are counted likewise. A percentage is null where the mean size is within the margin. Agreement between methods doesn't show that they're right.", "quantities": [{"quantity": "the energy of Ru(solid) + H2O(g) → Ru(OH)* + 0.5 H2(g), in eV", "methods_and_checks": ["Plane-wave PAW DFT. rev-vdW-DF2 made the structures and vibrations, from starts that learned potentials proposed, and r²SCAN+rVV10, optB88-vdW and RPBE are single points on those structures. optB88-vdW is close kin to rev-vdW-DF2, so their agreement shows little, and RPBE has no dispersion, so it binds large fragments too weakly. A star marks what is adsorbed. Each fragment is alone in its cell on a clean face, where a film that grows is crowded and rough. Energies are electronic, with no zero-point energy unless they say so. Against 9 binding energies of H, O and small molecules on Ru, Rh and Ir, derived from measurements, the mean absolute error was 0.33 eV (29% of the mean size) in rev-vdW-DF2, 0.49 (43%) in r²SCAN+rVV10, 0.33 (29%) in optB88-vdW and 0.29 (25%) in RPBE. In rev-vdW-DF2, all of them were too strong. RPBE's error is mostly that of NH₃ and two alkanes, which it binds too weakly or not at all. In rev-vdW-DF2, 7 differences between them of over 0.2 eV (0.61 on average) were 25% off, and 100% had the right sign. So rev-vdW-DF2 missed our pass mark (0.2 eV and 25%, with differences under 50% off and 85% right in sign). Trends between faces are barely tested. No measured case had a halogen, a precursor or a large ligand, or was on Mo or a compound. In all 26 whole reactions that were checked against tabulated enthalpies (of metal halides, carbonyls and RuO₄), all four methods put the way from the gaseous precursor to the film too far uphill, by a mean 1.6 to 1.9 eV a molecule (47% to 57% of the mean size). Their spread doesn't show this error, and how it's shared among the steps is unknown."], "members": [{"member": "CsCl-type RuSi(110)", "rev-vdW-DF2": 1.05, "r²SCAN+rVV10": 0.97, "optB88-vdW": 0.94, "RPBE": 1.11}, {"member": "Ru(0001)", "rev-vdW-DF2": 0.5, "r²SCAN+rVV10": 0.45, "optB88-vdW": 0.39, "RPBE": 0.6}, {"member": "Ru(10-11)", "rev-vdW-DF2": -0.15, "r²SCAN+rVV10": -0.21, "optB88-vdW": -0.25, "RPBE": -0.04}, {"member": "Ru(10-15)", "rev-vdW-DF2": -0.52, "r²SCAN+rVV10": -0.69, "optB88-vdW": -0.58, "RPBE": -0.1}, {"member": "RuAl(100)", "rev-vdW-DF2": 0.63, "r²SCAN+rVV10": 0.92, "optB88-vdW": 0.43, "RPBE": 0.41}, {"member": "RuAl(110)", "rev-vdW-DF2": 0.68, "r²SCAN+rVV10": 0.68, "optB88-vdW": 0.58, "RPBE": 0.78}], "agreement": {"margin": 0.05, "all methods but RPBE": {"on_each_member's_sign": {"agree": 6, "disagree": 0}, "on_each_pair's_order": {"agree": 12, "disagree": 1, "too_close_to_tell": 2}}, "all methods": {"on_each_member's_sign": {"agree": 5, "disagree": 0, "too_close_to_tell": 1}, "on_each_pair's_order": {"agree": 12, "disagree": 2, "too_close_to_tell": 1}}, "r²SCAN+rVV10 against rev-vdW-DF2": {"on_each_member's_sign": {"agree": 6, "disagree": 0}, "on_each_pair's_order": {"agree": 13, "disagree": 0, "too_close_to_tell": 2}, "mean_difference": -0.0117, "mean_absolute_difference_as_percent_of_the_mean_size": 18.4, "mean_absolute_difference_in_changes_between_members_as_percent_of_their_mean_size": 24.4}, "optB88-vdW against rev-vdW-DF2": {"on_each_member's_sign": {"agree": 6, "disagree": 0}, "on_each_pair's_order": {"agree": 13, "disagree": 0, "too_close_to_tell": 2}, "mean_difference": -0.113, "mean_absolute_difference_as_percent_of_the_mean_size": 19.3, "mean_absolute_difference_in_changes_between_members_as_percent_of_their_mean_size": 7.1}, "RPBE against rev-vdW-DF2": {"on_each_member's_sign": {"agree": 5, "disagree": 0, "too_close_to_tell": 1}, "on_each_pair's_order": {"agree": 13, "disagree": 1, "too_close_to_tell": 1}, "mean_difference": 0.095, "mean_absolute_difference_as_percent_of_the_mean_size": 28.6, "mean_absolute_difference_in_changes_between_members_as_percent_of_their_mean_size": 32.0}}}]}